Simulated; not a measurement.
{"formula": "LiSn2BrCl4", "space_group": "C2/m", "property": "point defect", "of": {"defect": "Br vacancy"}, "method": {"name": "HSE06 supercell at one k-point, with the atoms held where r²SCAN+rVV10 left them after a search in PBEsol, and corrected for its size", "program": "VASP 6.6.1, with our DFT code for the band gap and the permittivities, and pydefect 0.10.1 for the correction", "known_error": "Seven anion vacancies' levels were 0.5 eV from measured ones on average."}, "notes": ["Charges from +1 to −1 were calculated, in a supercell of 48 atoms whose images lie 10.3 Å apart. There, at one mean-value k-point, away from Γ, VASP relaxed seven defect structures with PBEsol, and then, with r²SCAN+rVV10, the best at each charge that the defect held. A relaxation stops, often at its first step in the second functional, once it is predicted to gain under 4 meV more in the first or 8 meV in the second, and that gain is counted. One that runs out of steps may have up to 50 meV left. The size correction (after Kumagai and Oba) uses a static permittivity taken as 16 to over 200 by axis. In our DFT code's perturbation theory with r²SCAN a polar vibration is imaginary, at 20i cm⁻¹, so the crystal has no static permittivity of its own, and that vibration is taken as real and very soft.", "Only the nearest neighbours are listed, so longer bonds may be left out.", "The remaining notes are on the crystal's structure and ground state.", "The gap of a halide in r²SCAN+rVV10 is typically 25 to 35% too narrow, by our tests.", "With spin–orbit coupling a gap in r²SCAN+rVV10 is usually too narrow, so it needn't be nearer the real one than the gap without."], "caution": "Some of these results are doubtful; see the notes after them.", "structure": {"cell": {"a": 12.23, "b": 3.956, "c": 8.868, "beta": 114.95}, "sites": [["Li", "2a", 0, 0, 0], ["Sn", "4i", 0.1904, 0, 0.7324], ["Br", "2d", 0, 0.5, 0.5], ["Cl", "4i", 0.1619, 0, 0.297], ["Cl", "4i", 0.3805, 0, 0.0549]], "relaxed_in": "r²SCAN+rVV10", "starting_structure": "a calculated one from the Alexandria database"}, "values": {"host_band_gap_eV": 3.43, "stable_charges": [1, -1], "transition_levels": [{"charges": "+1/-1", "above_valence_band_eV": 2.38, "below_conduction_band_eV": 1.05}]}, "ground_state": {"method": "r²SCAN+rVV10", "program": "our DFT code", "energy_above_hull_meV_per_atom": 35, "magnetic_order": "none"}, "notes_on_the_results": {"notes": ["By its imaginary polar vibration the perfect crystal would distort at 0 K, and these numbers are for the undistorted form.", "VASP then ran HSE06 on three of the defect's structures and on the perfect cell, with the atoms held. Those are the states that were stable in r²SCAN or might become so, and the hybrid hasn't tested any other charge. The valence-band top is the perfect cell's highest level, moved by r²SCAN's step from its k-point to the true top, and the gap of 3.4 eV is HSE06's by our DFT code. These values leave out spin–orbit coupling, which narrows the ground state's gap by 0.11 eV.", "As the Fermi level rises through the gap, the defect's charge goes from +1 to −1. (+1/−1) lies 2.38 eV above the valence-band top and 1.05 eV below the conduction-band bottom. It takes more than one electron at once (negative U), and there the charge 0 lies 0.25 eV higher.", "Counting from the valence-band top, the study from r²SCAN+rVV10's energies, in the same gap, has (+1/−1) at 2.29 eV.", "At a charge of +1, its 4 nearest Sn (at first 3.09 Å away) move about 0.15 Å outwards, and its 8 nearest Cl (at first 3.58 to 3.75 Å away) move by under 0.05 Å on average. At a charge of −1, one Sn atom nearby moves 1.0 Å towards the site, and then has 1 Br at 2.82 Å, 3 Cl at 2.90 to 3.25 Å and 1 Sn at 3.08 Å, while 3 other Sn atoms move 0.7 to 0.9 Å towards the site.", "At a charge of 0 at least one starting structure didn't settle, or rearranged the whole cell, and is left out.", "HSE06 often makes so wide a gap too narrow, by a few tenths of an eV or, in the widest, by over 2 eV, so levels may lie further from one edge or both than is given, and one just inside the true gap may be missed."]}, "run_times": {"this_property": ["Our DFT code, r²SCAN single point, 2 runs (8 atoms): 8 s (54 k-points) and 14 s (240 k-points) on 4 vCPUs (Intel Xeon).", "Our DFT code, r²SCAN single point with band energies, 3 runs (8 atoms): from 4 s (54 k-points, bands at 11 k-points) to 9 s (54 k-points, bands at 105 k-points) on 4 vCPUs, summing to 21 s.", "Our DFT code, HSE06 single point with band energies (8 atoms, 54 k-points, bands at 5 k-points): 39 s on 16 vCPUs (AMD EPYC).", "Our DFT code, r²SCAN DFPT Γ-point phonons, permittivity and Born charges with their ground state (8 atoms, 108 k-points, further k-points of its own for the field's response): 31 s on 16 vCPUs (Intel Xeon).", "pydefect, finite-size charge corrections, 8 runs: 2 to 3 s each on 4 vCPUs, summing to 20 s.", "Its runs, timed or not, include those on the perfect crystal, and the semilocal search for the defect's structures."]}}